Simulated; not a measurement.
{"property": "core-level binding energies and their shifts (XPS)", "surface": "bare monoclinic ZrO₂(-111)", "species": "WF6 (tungsten hexafluoride), after a reaction on the surface. It is split into F5W (bonded to the surface's O and Zr) and F (bonded to the surface's Zr). Within the adsorbate 1 W–F bond opened.", "structure_from": "r²SCAN+rVV10 in our DFT code relaxed it, after a search with a learned potential. That search was for the whole adsorbate and met this product on the way, so other products may lie lower, and the barrier to it wasn't calculated. In that functional it lies at -2.79 eV from the clean slab and the free adsorbate.", "series": ["Core levels of the products of the adsorption of compounds of W on bare monoclinic ZrO₂(-111), changing the ligands", "Core levels of the products of the adsorption of WF6 on bare oxides, changing the oxide", "Core levels of the products of the adsorption of WF6 on monoclinic ZrO₂(-111), changing how the surface is ended"], "slab": "The slab was cut from the bulk crystal, with 3 trilayers, of which the lowest is held. Its back is bare and relaxed. Here its cell has 72 O, 36 Zr, W and 6 F in all, on 1.33 nm², which makes 0.75 of the added species per nm².", "definition": "A binding energy is the energy that takes one electron out of that atom's core shell, with the other electrons relaxed and the nuclei held, as in the main line of an X-ray photoelectron spectrum (XPS). It counts from the clean face's vacuum level, with the substrate's own lines held where they are on the clean face, as spectra are aligned in practice. A measured spectrum counts from the sample's Fermi level, and so lies several eV lower, so it's the distances between the lines here, the substrate's included, that compare with one. A shift is this line less the other, so that a positive one is a higher binding energy. Its initial-state part is the change in the depth of the shell's Kohn–Sham level without a hole, and its final-state part is the rest, which is negative where the hole is better screened. Satellites, multiplets and vibrations are left out.", "method": "Plane-wave PAW DFT in VASP 6.6.1, in r²SCAN, HSE06 and PBEsol, all on that one structure, with a cutoff of 450 eV, real-space projectors, Gaussian smearing of 0.05 eV, the Γ point, and the Coulomb kernel cut off across the vacuum. The PAW files are O, Zr_sv, W_sv_GW and F. Each energy is the difference of two self-consistent total energies, with and without the hole (ΔSCF). The hole is spherical and has no spin, and the rest of the core is frozen. The runs have no spin. The electron leaves the slab. Our own classical correction turns the thin slab, with a hole in every cell, into a thick solid with one hole. It treats the hole as a charge in a layered dielectric (after Komsa and Pasquarello, Phys. Rev. Lett. 110, 095505, 2013), whose permittivity is the slab's own answer to a field in r²SCAN. With a hole the bands' fillings are held, with few or no empty bands, so VASP's warnings of too few bands and of their order are expected. The energy is minimised until a step gains under 3 meV, or for at most 16 steps (twice, if those still gain over 30), in PBEsol from the ground state's orbitals, and then in each other functional from the last one's. That aims at the state which grows out of the ground state, though where the hole pulls an empty level down, electrons can drift into it. Charges are Bader's, from critic2, and count the hole's own. They're only a rough guide to a shift, since a hole makes its atom's basin swell, and the border between two atoms of one element moves easily. So a species' gain of Bader electrons overstates what the hole draws from the slab, most of all where its atom is bonded to the surface. A bond here is a distance within about 0.4 Å of the sum of two covalent radii.", "scale": "The calculation gives only differences, so each functional is made to match one measured line of each element, which no shift depends on: W 4f7/2 at 31.4 eV from the Fermi level in tungsten (as given by the X-Ray Data Booklet), with HSE06 made to match r²SCAN on a smaller cell of it; F 1s at 694.31 eV in HF gas (as given by Beach, 1985); Zr 3d5/2 at 178.8 eV from the Fermi level in zirconium (as given by the X-Ray Data Booklet), with HSE06 made to match r²SCAN on ZrCl4 gas instead; O 1s at 539.9 eV in H2O gas (as given by Ozaki et al., 2016). ", "known_errors": "Our lab check was on OH, water and small molecules on oxides, half of them on TiO₂. r²SCAN missed 14 measured shifts between two lines of one element in one sample by 0.30 eV on average, or 11% of their mean size (HSE06 by 0.31 eV and PBEsol by 0.29 eV), and by 1.1 at most, and had the right sign in 14 of the 14 of 0.2 eV or more. It missed 4 distances between lines of unlike elements by 0.34 eV on average, or 0.16% (HSE06 by 0.26 eV and PBEsol by 0.53 eV), and by 0.5 at most. That met our own marks. It had no case like this one, with such a species on this sort of substrate, so these values' errors may be larger. A transition metal's own line in a compound is less sure: r²SCAN missed 6 measured shifts of Ti, Cr, Fe and Co between gases by 0.45 eV on average, or 18% (HSE06 by 0.30 eV). The scale of W and Zr is set in a metallic crystal, and carries over to other materials less well. On such scales r²SCAN's binding energies of gases were off from measurements by -0.1 to +0.1 eV for Sn, -1.2 to -0.3 eV for Ti, -1.1 to -0.3 eV for Cr, +0.3 to +0.4 eV for Fe and +0.2 to +0.9 eV for Co (at most 0.3%), and no other element was tested. A distance between such a line and another element's has that error too, and shifts between like compounds should be surer. On the molecules by which we chose the PAW files, r²SCAN's shifts differed on average from those of all-electron PySCF, whose whole core relaxes, by 0.07 eV for W (1%; 4 molecules; 0.03 eV in the final-state part alone), 0.03 eV for F (3%; 8 molecules; 0.01 eV in the final-state part alone), 0.05 eV for Zr (2%; 4 molecules; 0.05 eV in the final-state part alone) and 0.03 eV for O (2%; 8 molecules; 0.05 eV in the final-state part alone). In tests on a few insulators and semiconductors, a line moved by 0.03 eV on average and 0.16 at most with the holes twice as far apart, at the same coverage (21 holes, in PBEsol); by 0.03 eV on average and 0.10 at most with a thicker slab (9 holes, in PBEsol); by 0.01 eV on average and 0.08 at most with a finer k-mesh (15 holes, in PBEsol); by 0.03 eV on average and 0.13 at most with a cutoff of 600 eV and exact projectors (9 holes, in r²SCAN). Between our thin slabs of one compound, the distance of the substrate's own lines from each other varies by up to about 0.4 eV (0.7 in SrTiO₃). No shift of a surface species from a free molecule was checked against measurements, and such a one also has the error of the face's vacuum level. The lines are for this coverage, and include the field of the species in the other cells. In three PBEsol tests outside metals, a quarter of the coverage moved a line by 0.14 to 0.37 eV, or 14 to 27% of the species' change to the vacuum level. A line also depends on its structure: bonds 0.02 Å shorter moved one molecule's Hf 4f by 0.22 eV.", "substrate": {"about": "Its own lines are of a hole on one atom near the clean slab's middle, which is only 4 Å under its outermost atoms, moved by their initial-state shifts to the mean of that element's atoms there.", "binding_energy_eV": {"Zr 3d5/2": {"r²SCAN": 186.73, "HSE06": 186.76, "PBEsol": 186.43}, "O 1s": {"r²SCAN": 535.15, "HSE06": 535.18, "PBEsol": 535.34}}, "standard_deviation_of_those_atoms'_levels_in_r²SCAN_eV": {"Zr": 0.09, "O": 0.29}, "electronic_permittivity_in_the_slab's_middle_in_r²SCAN": 4.9, "change_of_the_vacuum_level_from_the_clean_face's_in_r²SCAN_eV": 1.05}, "lines": [{"line": "W 4f7/2", "atom": "W1", "which_is": "W in F5W, bonded to 5 F, and to 2 O of the surface", "atoms_like_it_with_itself": 1, "bond_lengths_ang": {"F": [1.84, 1.86, 1.86, 2.06, 2.08], "surface O": [1.88, 1.95]}, "height_over_the_clean_face's_outermost_heavy_atom_ang": 1.2, "doubt": "Its energy was slow to settle, probably as electrons drifted into a level that the hole pulls down. So every functional's value may include some or all of that transfer, and a measured line may be split, or lie higher. The functionals differ by over 1 eV, which is far more than usual.", "binding_energy_eV": {"r²SCAN": 41.94, "HSE06": 42.49, "PBEsol": 41.4}, "shifts": [{"from": "free WF6's W bonded to 6 F", "eV": {"r²SCAN": -3.93, "HSE06": -3.96, "PBEsol": -3.78}, "initial-state_part_in_r²SCAN_eV": -1.73, "final-state_part_in_r²SCAN_eV": -2.2}], "in_r²SCAN": {"bader_charge_without_and_with_the_hole_e": [3.27, 3.08], "species'_gain_of_bader_electrons_with_the_hole": 0.66, "correction_for_the_hole's_images_already_included_eV": 2.38}}, {"line": "F 1s", "atom": "F2", "which_is": "F in F5W, bonded to W, and to Zr of the surface", "atoms_like_it_with_itself": 1, "bond_lengths_ang": {"W": [2.08], "surface Zr": [2.14]}, "height_over_the_clean_face's_outermost_heavy_atom_ang": 1.2, "binding_energy_eV": {"r²SCAN": 689.98, "HSE06": 689.99, "PBEsol": 690.01}, "shifts": [{"from": "free WF6's F bonded to W", "eV": {"r²SCAN": -3.41, "HSE06": -3.47, "PBEsol": -3.33}, "initial-state_part_in_r²SCAN_eV": -2.03, "final-state_part_in_r²SCAN_eV": -1.38}], "in_r²SCAN": {"bader_charge_without_and_with_the_hole_e": [-0.7, 0.0], "species'_gain_of_bader_electrons_with_the_hole": 0.24, "correction_for_the_hole's_images_already_included_eV": 2.43}}, {"line": "F 1s", "atom": "F3", "which_is": "F in F5W, bonded to W, and to Zr of the surface", "atoms_like_it_with_itself": 1, "bond_lengths_ang": {"W": [2.06], "surface Zr": [2.19]}, "height_over_the_clean_face's_outermost_heavy_atom_ang": 0.8, "binding_energy_eV": {"r²SCAN": 690.28, "HSE06": 690.3, "PBEsol": 690.27}, "shifts": [{"from": "free WF6's F bonded to W", "eV": {"r²SCAN": -3.11, "HSE06": -3.15, "PBEsol": -3.07}, "initial-state_part_in_r²SCAN_eV": -1.65, "final-state_part_in_r²SCAN_eV": -1.46}], "in_r²SCAN": {"bader_charge_without_and_with_the_hole_e": [-0.7, -0.01], "species'_gain_of_bader_electrons_with_the_hole": 0.27, "correction_for_the_hole's_images_already_included_eV": 2.4}}, {"line": "F 1s", "atom": "F4", "which_is": "F, bonded to Zr of the surface", "atoms_like_it_with_itself": 1, "bond_lengths_ang": {"surface Zr": [1.9]}, "height_over_the_clean_face's_outermost_heavy_atom_ang": 1.0, "binding_energy_eV": {"r²SCAN": 688.52, "HSE06": 688.42, "PBEsol": 688.61}, "shifts": [{"from": "free WF6's F bonded to W", "eV": {"r²SCAN": -4.87, "HSE06": -5.03, "PBEsol": -4.73}, "initial-state_part_in_r²SCAN_eV": -3.42, "final-state_part_in_r²SCAN_eV": -1.45}], "in_r²SCAN": {"bader_charge_without_and_with_the_hole_e": [-0.68, 0.03], "species'_gain_of_bader_electrons_with_the_hole": 0.26, "correction_for_the_hole's_images_already_included_eV": 2.37}}, {"line": "F 1s", "atom": "F5", "which_is": "F in F5W, bonded to W", "atoms_like_it_with_itself": 2, "bond_lengths_ang": {"W": [1.86]}, "height_over_the_clean_face's_outermost_heavy_atom_ang": 2.6, "binding_energy_eV": {"r²SCAN": 689.72, "HSE06": 689.75, "PBEsol": 689.75}, "shifts": [{"from": "free WF6's F bonded to W", "eV": {"r²SCAN": -3.67, "HSE06": -3.7, "PBEsol": -3.59}, "initial-state_part_in_r²SCAN_eV": -2.19, "final-state_part_in_r²SCAN_eV": -1.48}], "in_r²SCAN": {"bader_charge_without_and_with_the_hole_e": [-0.58, 0.05], "species'_gain_of_bader_electrons_with_the_hole": 0.36, "range_of_the_like_atoms'_initial-state_shifts_from_this_one_eV": [0.0, 0.37], "correction_for_the_hole's_images_already_included_eV": 2.62}}, {"line": "F 1s", "atom": "F6", "which_is": "F in F5W, bonded to W", "atoms_like_it_with_itself": 1, "bond_lengths_ang": {"W": [1.86]}, "height_over_the_clean_face's_outermost_heavy_atom_ang": 1.3, "binding_energy_eV": {"r²SCAN": 690.53, "HSE06": 690.56, "PBEsol": 690.5}, "shifts": [{"from": "free WF6's F bonded to W", "eV": {"r²SCAN": -2.86, "HSE06": -2.89, "PBEsol": -2.84}, "initial-state_part_in_r²SCAN_eV": -1.3, "final-state_part_in_r²SCAN_eV": -1.56}], "in_r²SCAN": {"bader_charge_without_and_with_the_hole_e": [-0.61, 0.03], "species'_gain_of_bader_electrons_with_the_hole": 0.3, "correction_for_the_hole's_images_already_included_eV": 2.47}}, {"line": "Zr 3d5/2", "atom": "Zr7", "which_is": "surface Zr bonded to 6 O, and to F of the species", "atoms_like_it_with_itself": 3, "bond_lengths_ang": {"O": [2.02, 2.11, 2.12, 2.13, 2.27, 2.37], "species F": [2.14]}, "height_over_the_clean_face's_outermost_heavy_atom_ang": -0.9, "binding_energy_eV": {"r²SCAN": 187.0, "HSE06": 187.07, "PBEsol": 186.67}, "shifts": [{"from": "the substrate's own line", "eV": {"r²SCAN": 0.27, "HSE06": 0.3, "PBEsol": 0.25}, "initial-state_part_in_r²SCAN_eV": 0.11, "final-state_part_in_r²SCAN_eV": 0.16}], "in_r²SCAN": {"bader_charge_without_and_with_the_hole_e": [2.67, 2.73], "range_of_the_like_atoms'_initial-state_shifts_from_this_one_eV": [-0.2, 0.03], "correction_for_the_hole's_images_already_included_eV": 2.2}}, {"line": "O 1s", "atom": "O8", "which_is": "surface O bonded to 3 Zr, and to W of the species", "atoms_like_it_with_itself": 1, "bond_lengths_ang": {"Zr": [2.25, 2.27, 2.65], "species W": [1.95]}, "height_over_the_clean_face's_outermost_heavy_atom_ang": -0.5, "binding_energy_eV": {"r²SCAN": 535.76, "HSE06": 535.84, "PBEsol": 535.88}, "shifts": [{"from": "the substrate's own line", "eV": {"r²SCAN": 0.61, "HSE06": 0.66, "PBEsol": 0.54}, "initial-state_part_in_r²SCAN_eV": 0.46, "final-state_part_in_r²SCAN_eV": 0.15}], "in_r²SCAN": {"bader_charge_without_and_with_the_hole_e": [-1.22, -0.78], "correction_for_the_hole's_images_already_included_eV": 2.31}}, {"line": "O 1s", "atom": "O9", "which_is": "surface O bonded to 2 Zr, and to W of the species", "atoms_like_it_with_itself": 1, "bond_lengths_ang": {"Zr": [2.13, 2.37], "species W": [1.88]}, "height_over_the_clean_face's_outermost_heavy_atom_ang": 0.1, "binding_energy_eV": {"r²SCAN": 535.59, "HSE06": 535.67, "PBEsol": 535.72}, "shifts": [{"from": "the substrate's own line", "eV": {"r²SCAN": 0.44, "HSE06": 0.49, "PBEsol": 0.38}, "initial-state_part_in_r²SCAN_eV": 0.21, "final-state_part_in_r²SCAN_eV": 0.23}], "in_r²SCAN": {"bader_charge_without_and_with_the_hole_e": [-1.16, -0.74], "correction_for_the_hole's_images_already_included_eV": 2.35}}], "agreement_of_the_functionals": {"shifts_whose_sign_they_agree_on": 9, "shifts_whose_sign_they_disagree_on": 0, "their_mean_span": "0.13 eV, or 5% of the shifts' mean size"}, "clean_face's_top_atoms'_binding_energies_in_r²SCAN_eV": ["O bonded to 2 Zr, 0.0 Å deep: 534.21", "Zr bonded to 6 O, 1.4 Å deep: 186.75", "O bonded to 3 Zr, 0.4 Å deep: 534.88", "Zr bonded to 7 O, 1.4 Å deep: 186.50", "O bonded to 4 Zr, 2.1 Å deep: 535.05", "O bonded to 3 Zr, 0.9 Å deep: 534.73", "O bonded to 3 Zr, 2.5 Å deep: 534.99"], "structure": {"about": "In Å, with z along the outward normal. The atoms with lines are numbered, and the rest of the species and the slab's nearest atoms follow.", "cell_ang": [[11.97, 0.0, 0.0], [-4.981, 11.115, 0.0], [0.0, 0.0, 22.0]], "atoms": ["W1 0.00 0.00 0.00", "F2 -2.06 -0.31 0.00", "F3 1.19 1.64 -0.37", "F4 -1.82 3.01 -0.20", "F5 -0.21 -1.17 1.43", "F6 1.78 -0.54 0.13", "Zr7 -2.22 -0.66 -2.11", "O8 -0.58 0.84 -1.67", "O9 -0.26 -1.50 -1.09", "F -0.59 1.22 1.24", "Zr -2.01 3.03 -2.09", "O -1.07 -1.33 -3.62", "O -3.91 -0.58 -3.37", "O -3.11 1.26 -1.91", "Zr 0.70 -2.36 -2.78", "O -3.25 -2.48 -1.74", "Zr 1.31 1.66 -2.56", "O 3.27 1.22 -1.92", "O 0.03 3.36 -2.48", "O -2.62 5.09 -1.76", "O -0.62 -3.90 -2.38", "O 2.49 -2.44 -1.72", "O 1.63 -0.37 -3.11", "Zr 3.70 -0.83 -2.35", "Zr -5.17 -2.12 -2.64", "O 0.82 1.54 -4.68", "O -1.92 2.48 -4.32", "Zr -5.04 1.42 -2.68", "O 2.44 3.22 -3.33"]}, "run_times": ["the ground state of a slab in VASP, in PBEsol and then r²SCAN and then HSE06, with its answer to a field (115 atoms): 2,582 s on 16 vCPUs (AMD EPYC).", "a core hole of a slab in VASP, in PBEsol and then r²SCAN and then HSE06, 9 runs (115 atoms): 2,043 to 3,216 s each on 16 vCPUs (AMD EPYC, Intel Xeon)."]}